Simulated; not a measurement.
{"formula": "Cu2AsPO7", "space_group": "Cm", "property": "relaxed structure and formation energy", "method": {"name": "r²SCAN+U (U = 3 eV on Cu)", "program": "dft", "known_error": "On oxides, oxysalts and halides of mono- and divalent Cu in our tests, each left out of the fit of its elements' energies, it missed measured formation enthalpies by 0.02 eV per atom on average. Its competing phases and elements may have used one too. Put on one zero, their energies agreed within 0.13 meV per atom in nine of ten, but about one magnetic run in fifty ended in another state."}, "notes": ["A learned potential took the relaxation's first steps, and DFT finished it. No distortion of lower symmetry was looked for, except any that an order of spins or orbitals brings, so the crystal may be unstable against one.", "The hull is built from a list of measured and predicted phases of these elements, in the same method. Most of those were relaxed by a learned potential and then loosely by DFT, which in a few left the potential's cell as it was.", "The energies of the metals with a U, and of O₂, F₂ and Cl₂, each have a shift that is fitted to measured formation enthalpies.", "A label such as O1 counts that element's sites, in the structure's order.", "Our list of phases has no other structure of this formula, so none was compared.", "Its gap is called direct or indirect in the zone of the magnetic cell, which is twice as large as the crystal's primitive cell and folds its bands.", "In our tests on ten oxides and oxychlorides of divalent Cu, the gap in r²SCAN with a U missed measured ones by 0.4 eV on average, and was from 1.0 too narrow to 0.4 too wide.", "r²SCAN+U can choose the wrong magnetic order, or give one to a crystal that really has none."], "caution": "Some of these results are doubtful; see the notes after them.", "structure": {"cell": {"a": 6.963, "b": 8.175, "c": 4.748, "beta": 110.02}, "sites": [["Cu", "4b", 0, 0.1882, 0], ["As", "2a", 0.2807, 0, 0.6212], ["P", "2a", 0.6903, 0, 0.4389], ["O", "2a", 0.1112, 0, 0.2711], ["O", "2a", 0.5217, 0, 0.5933], ["O", "2a", 0.8893, 0, 0.7197], ["O", "4b", 0.1798, 0.3457, 0.2605], ["O", "4b", 0.2703, 0.1689, 0.8126]], "relaxed_in": "r²SCAN+U (U = 3 eV on Cu)", "before_relaxation": {"source": "a calculated one from the Open Quantum Materials Database", "space_group": "Cm", "cell": {"a": 6.186, "b": 8.349, "c": 4.722, "beta": 102.01}, "sites": [["Cu", "4b", 0, 0.1906, 0], ["As", "2a", 0.2509, 0, 0.5828], ["P", "2a", 0.7348, 0, 0.3882], ["O", "2a", 0.1419, 0, 0.2075], ["O", "2a", 0.5432, 0, 0.5509], ["O", "2a", 0.9409, 0, 0.6476], ["O", "4b", 0.2392, 0.3479, 0.2074], ["O", "4b", 0.2697, 0.1793, 0.7692]]}}, "values": {"formation_energy_eV_per_atom": -1.556, "energy_above_hull_meV_per_atom": 10, "band_gap_eV": 2.45, "gap_is_direct": false, "least_direct_gap_eV": 2.52, "density_g_per_cm3": 4.51, "volume_Å3_per_atom": 11.54, "magnetic_order": "antiferromagnetic", "kind_of_order_is_decided_in_this_method": true, "net_moment_μB_per_formula_unit": 0.0, "dimensions_of_bonding": 3, "is_polar": true, "nearest_neighbours_Å": {"P–O": 1.51, "As–O": 1.67, "Cu–O": 1.92}, "neighbours": {"Cu": "5 O (4 at 1.92 to 2.01 and 1 at 2.35 Å)", "As": "4 O (2 at 1.67, 1 at 1.68 and 1 at 1.73 Å) [AsO₄ tetrahedron, angles 105 to 113°]", "P": "4 O (2 at 1.51, 1 at 1.56 and 1 at 1.58 Å)", "O1": "1 As at 1.68 Å and 2 Cu at 1.98 Å", "O2": "1 P at 1.58 Å and 1 As at 1.73 Å (P–O–As 158°)", "O3": "1 P at 1.56 Å and 2 Cu at 2.01 Å", "O4": "1 P at 1.51 Å and 1 Cu at 1.92 Å (P–O–Cu 145°)", "O5": "1 As at 1.67 Å and 2 Cu at 1.93 and 2.35 Å"}, "shortest_distances_of_other_pairs_Å": {"Cu–Cu": 3.08}, "lowest_mixture_of_other_formulas": [{"formula": "Cu2P2O7", "space_group": "C2/c", "share_of_atoms": 0.5, "formation_energy_eV_per_atom": -1.918, "structure_is_from": "the Materials Project"}, {"formula": "Cu3(AsO4)2", "space_group": "P2_1/c", "share_of_atoms": 0.295, "formation_energy_eV_per_atom": -1.177, "structure_is_from": "the Materials Project"}, {"formula": "CuAs2O6", "space_group": "C2/m", "share_of_atoms": 0.204, "formation_energy_eV_per_atom": -1.266, "structure_is_from": "Alexandria"}], "energy_above_that_mixture_meV_per_atom": 10}, "notes_on_the_results": {"notes": ["The crystal's relaxation moved far from the starting structure.", "The formation energy is relative to Cu's fitted energy, black As (not its usual form), black P (measured enthalpies usually start from red P or else from white P, which lies higher) and O₂'s fitted energy.", "Occupations of the d shells' natural orbitals, out of 1 for each spin, with U = 3 eV on Cu: Cu, majority 1.00 × 2, 0.99 × 3 and minority 1.00 × 2, 0.99 × 2, 0.27.", "The electrons with a U may settle in several states, and this is the lowest that a search found in this cell."]}, "run_times": {"relaxation_and_ground_state": ["The learned potential PET-MAD, first guess at the structure, which DFT may not use (11 atoms): 20 s on 4 vCPUs (AMD EPYC).", "r²SCAN+U single point, 13 runs: from 11 s (11 atoms, 80 k-points, light settings) to 35 s (22 atoms, 45 k-points, spin-polarised, light settings) on 4 vCPUs (AMD EPYC), summing to 5.2 min.", "r²SCAN+U single point, 12 runs (spin-polarised): from 13 s (11 atoms, 240 k-points, light settings) to 43 s (22 atoms, 162 k-points) on 16 vCPUs (AMD EPYC), summing to 3.9 min.", "r²SCAN+U search for the lowest filling of the orbitals, 2 runs (spin-polarised, light settings): 22 s (22 atoms, 12 k-points) and 33 s (11 atoms, 3×3×3 k-mesh) on 4 vCPUs (AMD EPYC).", "r²SCAN+U relaxation, 2 runs (11 atoms, 80 k-points, spin-polarised): 10 s (2 steps) and 42 s (17 steps) on 16 vCPUs (AMD EPYC).", "r²SCAN+U single point with band energies, 3 runs (22 atoms, 162 k-points, spin-polarised): from 40 s (bands at 10 k-points) to 56 s (bands at 110 k-points) on 16 vCPUs (AMD EPYC), summing to 2.3 min.", "Together these used 2.3 vCPU-hours."]}}